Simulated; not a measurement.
{"formula": "NbVC", "space_group": "P3m1", "property": "electric field gradients and quadrupole couplings", "method": {"name": "r²SCAN", "program": "dft", "known_error": "In our tests on 74 crystals, 83 quadrupole couplings of various elements lay typically 10% from the measured ones, and within 25% four times in five, though small ones can be far off."}, "notes": ["The gradients are for atoms at rest. Vzz is the tensor's principal value of largest size. A coupling is the size of eQVzz/h, for the isotope's tabulated quadrupole moment Q (Stone, IAEA, INDC(NDS)-0833, 2021)."], "caution": "Some of these results are doubtful; see the notes after them.", "values": {"sites": {"Nb": {"Vzz_1e21_V_per_m2": 0.04}, "V": {"Vzz_1e21_V_per_m2": -2.94, "asymmetry": 0.0, "isotope": "51V", "quadrupole_coupling_size_MHz": 3.7, "highest_NQR_line_MHz": 0.793}, "C": {"Vzz_1e21_V_per_m2": 0.1, "asymmetry": 0.0}}}, "structure": {"cell": {"a": 3.017, "c": 4.756}, "sites": [["Nb", "1a", 0, 0, 0], ["V", "1b", "1/3", "2/3", 0.498], ["C", "1c", "2/3", "1/3", 0.7222]], "relaxed_in": "r²SCAN", "starting_structure": "a calculated one from the Alexandria database"}, "ground_state": {"method": "r²SCAN", "program": "dft", "energy_above_hull_meV_per_atom": 74, "magnetic_order": "none"}, "notes_on_the_results": {"notes": ["By Löwdin's projections, Nb's d orbitals hold 4.13 electrons, and dxy + dx²−y² − (dxz + dyz)/2 − dz² is +0.01, with z along the axis of Vzz. These counts move charge from anions to cations, so they compare only between sites with like neighbours, and to about 0.03 electron. A positive imbalance makes Vzz more positive, but uneven p orbitals, which aren't counted, often outweigh it.", "At V and C, a coarser mesh of k-points may change the gradient by up to a quarter, or by 0.04 × 10²¹ V/m² where it is small.", "At Nb the asymmetry comes out as 0.00, with Vzz along c, and 93Nb's coupling and highest NQR line as 0.273 and 0.045 MHz. Only Vzz is given as a value, and it shows only that the gradient is near zero, since in a metal so small a one may be mostly the k-mesh's noise."]}, "run_times": {"this_property": ["r²SCAN single point with electric field gradients (3 atoms, 28,800 k-points): 18 s on 16 vCPUs (AMD EPYC).", "r²SCAN single point with electric field gradients (3 atoms, 12,393 k-points): 29 s on 4 vCPUs (AMD EPYC).", "r²SCAN single point (3 atoms, 6,776 k-points): 22 s on 4 vCPUs (AMD EPYC).", "Together these used 8.2 vCPU-minutes."]}}